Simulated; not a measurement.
{"formula": "In0.25Gd1.75O3", "space_group": "Ia-3", "property": "random alloy", "of": {"alloy": "(In1-xGdx)2O3", "x": 0.875}, "method": {"name": "r²SCAN on a special quasirandom cell of 40 atoms, at 0 K and without the entropy of mixing; the gap is HSE06's without spin–orbit coupling, from that cell's highest filled level to its lowest empty one", "program": "The DFT code, and icet 4.0 for the arrangement"}, "notes": ["The gap is that of one small arrangement, whose outermost levels may lie on a few atoms, so it can differ in a larger cell.", "r²SCAN can choose the wrong magnetic order for an end member, or give one to a crystal that really has none.", "The cell holds only 2 In atoms, so it is a rough stand-in for a random alloy.", "The distances are means over each shared site's 6 nearest atoms.", "In could take 2 kinds of site, and which it prefers wasn't sought.", "Our list of phases has no other structure of this formula, so none was compared."], "values": {"band_gap_eV": 4.65, "mixing_energy_meV_per_atom": 18.2, "interaction_parameter_eV_per_shared_site": 0.416, "formation_energy_eV_per_atom": -3.47, "net_spin_moment_μB_per_atom": 0.0, "mean_sizes_of_spin_moments_in_atomic_spheres_μB": {"Gd": 6.85}, "density_g_per_cm3": 7.58, "volume_Å3_per_atom": 15.42, "volume_above_vegards_law_percent": 0.1, "mean_nearest_neighbour_distances_Å": {"In–O": 2.23, "Gd–O": 2.32}}, "structure": {"cell": {"a": 10.724}, "sites": [[{"In": 0.125, "Gd": 0.875}, "8a", 0, 0, 0], [{"In": 0.125, "Gd": 0.875}, "24d", 0.2817, 0, 0.25], ["O", "48e", 0.0983, 0.1404, 0.629]], "relaxed_in": "r²SCAN", "starting_structure": "one between the relaxed In2O3 and Gd2O3, both begun in the structure of In2O3, which is a measured one from the Crystallography Open Database"}, "ground_state": {"method": "r²SCAN", "program": "dft", "energy_above_hull_meV_per_atom": 18}, "notes_on_the_results": {"notes": ["The cell's spins were started in the ferrimagnetic order that was found for Gd2O3. No other start was tried, so a lower state may exist, and a real alloy's spins may be disordered. The mixing energy is taken from each end member's own lowest state, which for In2O3 has no moments.", "The structure is the supercell's average, in In2O3's symmetry, and the atoms lie up to 0.12 Å from its sites. A learned potential took the relaxation's first steps, and DFT finished it.", "The formation energy is relative to ferromagnetic hcp Gd, tetragonal In and O₂ molecules."], "on_the_method": {"known_error": "In our tests on crystals other than halides to which it gave 4 to 6 eV, HSE06 missed 14 measured band gaps by 0.4 eV on average, nearly always too narrow, and 28 edges of absorption by as much, either way."}}, "run_times": {"this_property": ["The learned potential PET-MAD, first guess at the structure, which DFT may not use (40 atoms): 16 s on 4 vCPUs (Intel Xeon).", "r²SCAN single point, 2 runs (40 atoms, spin-polarised): 43 s (3×3×3 k-mesh) and 53 s (16 k-points, light settings) on 4 vCPUs.", "r²SCAN single point (40 atoms, 5×5×5 k-mesh): 3 s on one H100 GPU.", "r²SCAN single point, 65 runs (spin-polarised): from 22 s (40 atoms, 3×3×3 k-mesh, light settings) to 4.0 min (40 atoms, 4×4×4 k-mesh) on 16 vCPUs, summing to 1.7 h.", "r²SCAN relaxation (40 atoms, 3×3×3 k-mesh, 6 steps): 6 s on one H100 GPU.", "r²SCAN relaxation, 4 runs (40 atoms, spin-polarised): from 91 s (3×3×3 k-mesh, 2 steps) to 10 min (3×3×3 k-mesh, 4 steps) on 16 vCPUs, summing to 17 min.", "r²SCAN single point with band energies (40 atoms, 3×3×3 k-mesh, bands at 25 k-points): 3 s on one H100 GPU.", "r²SCAN single point with band energies (40 atoms, 3×3×3 k-mesh, bands at 2 k-points): 14 s on 4 vCPUs (Intel Xeon 6975P-C).", "r²SCAN single point with band energies, 4 runs (40 atoms, 4×4×4 k-mesh, spin-polarised): from 3.6 min (bands at 22 k-points) to 12 min (bands at 81 k-points) on 16 vCPUs, summing to 28 min.", "The learned potential PET-OMat, first guess at the structure, which DFT may not use (40 atoms): 8 s on 4 vCPUs (Intel Xeon).", "The learned potential PET-OMat, relaxations of the shaken end members, with the choice of their supercell (40 atoms): 20 s on 4 vCPUs (Intel Xeon).", "icet and the learned potential PET-OMat, search for a special quasirandom structure, and its relaxation to start DFT from (40 atoms): 24 s on 4 vCPUs (Intel Xeon).", "HSE06 single point with band energies (40 atoms, 2×2×2 k-mesh, bands at 1 k-point, spin-polarised): 8.8 min on 32 vCPUs (Intel Xeon).", "Together these used 43 vCPU-hours and 11 s of an H100.", "Its runs, timed or not, include those on its pure end members."]}}